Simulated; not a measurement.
{"formula": "C7H14N2O4", "space_group": "P-1", "property": "point defect", "of": {"defect": "H vacancy", "site": ["H", "2i", -0.0129, 0.1834, 0.9736]}, "method": {"name": "r²SCAN+rVV10 supercell at one k-point, searched from several starting structures in PBEsol, corrected for its size, and set against HSE06's band edges", "program": "VASP 6.6.1, with our DFT code for the band edges and the permittivity, and pydefect 0.10.1 for the correction"}, "notes": ["Charges from +3 to −1 were calculated, in a supercell of 108 atoms whose images lie 9.1 Å apart. There, at one mean-value k-point, away from Γ, VASP relaxed ten defect structures with PBEsol, and then, with r²SCAN+rVV10, the best at each charge that the defect held. A relaxation stops, often at its first step in the second functional, once it is predicted to gain under 4 meV more in the first or 8 meV in the second, and that gain is counted. One that runs out of steps may have up to 50 meV left. The size correction (after Kumagai and Oba) uses a static permittivity of 3.4 to 4.1 by axis. Of the 14 sites that H has, only three were calculated.", "The remaining notes are on the crystal's structure and ground state.", "In a crystal of molecules, the gap in r²SCAN+rVV10 was typically 35 to 45% narrower than by G₀W₀ in our tests."], "caution": "Some of these results are doubtful; see the notes after them.", "values": {"host_band_gap_eV": 5.99, "stable_charges": [1, 0, -1], "transition_levels": [{"charges": "+1/0", "above_valence_band_eV": 1.25, "below_conduction_band_eV": 4.74}, {"charges": "0/-1", "above_valence_band_eV": 2.41, "below_conduction_band_eV": 3.58}], "formation_energy_with_fermi_level_at_valence_band_top_eV": {"+1": 1.41, "0": 2.66, "-1": 5.07}, "formation_energy_with_fermi_level_in_mid_gap_eV": 2.08, "growth_for_these_energies": {"chemical_potentials_from_elements_at_0_K_eV": {"H": -0.32}, "in_equilibrium_with": ["the phases into which the crystal would decompose, in its place", "elemental C", "solid H₂O from the Materials Project", "solid NH₃·H₂O", "solid CH₄ from the Materials Project"]}, "unpaired_electrons": {"+1": 0, "0": 1, "-1": 0}, "capture_of_a_carrier": {"charge_before": 0, "captures": "electron", "zero_phonon_line_eV": 3.58, "relaxation_energy_eV": 1.72, "mean_phonon_energy_meV": 103, "huang_rhys_factor": null, "classical_barrier_to_nonradiative_capture_eV": 0.5, "emission_peak_if_radiative_eV": 1.86, "emission_width_at_300_K_eV": 1.01}}, "structure": {"cell": {"a": 7.296, "b": 8.163, "c": 8.73, "alpha": 114.78, "beta": 105.09, "gamma": 94.34}, "sites": [["C", "2i", 0.0194, 0.2191, 0.3693], ["C", "2i", 0.0244, 0.7358, 0.3763], ["C", "2i", 0.168, 0.3558, 0.5041], ["C", "2i", 0.2569, 0.5164, 0.8401], ["C", "2i", 0.2785, 0.9764, 0.6462], ["C", "2i", 0.3651, 0.9516, 0.1885], ["C", "2i", 0.445, 0.9065, 0.7283], ["H", "2i", 0.0123, 0.8444, 0.7731], ["H", "2i", -0.0129, 0.1834, 0.9736], ["H", "2i", 0.0869, 0.7498, 0.2817], ["H", "2i", 0.1889, 0.1438, 0.0283], ["H", "2i", 0.2081, 0.6462, 0.8744], ["H", "2i", 0.2419, 0.4636, 0.9327], ["H", "2i", 0.2506, 0.0957, 0.7493], ["H", "2i", 0.2914, 0.4354, 0.5019], ["H", "2i", 0.2686, 0.4353, 0.2022], ["H", "2i", 0.3122, 0.014, 0.5493], ["H", "2i", 0.3724, 0.6403, 0.2871], ["H", "2i", 0.4067, 0.5362, 0.8415], ["H", "2i", 0.4152, 0.8735, 0.8296], ["H", "2i", 0.4642, 0.78, 0.6253], ["O", "2i", 0.1249, 0.2353, 0.0017], ["O", "2i", 0.2347, 0.958, 0.0638], ["O", "2i", 0.3452, 0.8377, 0.2471], ["O", "2i", 0.3681, 0.5323, 0.3082], ["N", "2i", 0.0981, 0.8359, 0.5528], ["N", "2i", 0.1375, 0.3806, 0.6609]], "relaxed_in": "r²SCAN+rVV10", "starting_structure": "a measured one from the Crystallography Open Database"}, "ground_state": {"method": "r²SCAN+rVV10", "program": "our DFT code", "energy_above_hull_meV_per_atom": 138, "magnetic_order": "none"}, "notes_on_the_results": {"notes": ["Aligned by the mean electrostatic potential, HSE06's valence-band top lies 0.71 eV below r²SCAN+rVV10's, and its conduction-band bottom 0.47 eV above r²SCAN+rVV10's, whose gap is 4.81 eV with the supercell's settings. Unless it is said below, a deep level stays put while those edges move, so its depth changes by that edge's shift.", "At a charge of +1, one O atom nearby moves 1.1 Å, into the empty site, and then has 1 H at 1.03 Å, while one other O atom moves 0.7 Å towards the site. At a charge of 0, with one unpaired electron and 69% of the atoms' spin on one O, its nearest O (at first 0.98 Å away) moves about 0.35 Å inwards. At a charge of −1, its nearest O (at first 0.98 Å away) moves about 0.8 Å outwards, and one H and one O have formed a bond of 1.12 Å.", "By these energies the crystal can't form from H₂, N₂ and O₂ at 1000 K and 1 bar (−0.71 eV for H, −1.03 eV for N and −1.10 eV for O), so, of the growths that its competing phases allow, the one that needs the least of those gases is taken, whether or not it is the best. These energies put the crystal 138 meV per atom above its competing phases of other formulas, so it is taken as level with them, which narrows the chemical potentials' range or fixes them.", "At a charge of 0 the defect can capture an electron from the conduction-band bottom, which frees 3.58 eV. The atoms then move, by 6.2 amu^½ Å in mass-weighted distance, and give 1.72 eV to phonons, so the emission peaks at 1.86 eV. Of that relaxation, 0.34 eV is the correction for the cell's size, mostly for the ions' polarisation beyond it. The motion and its forces are only those within the cell. By the forces that set off that motion, the phonons' mean energy is 103 meV, and so the Huang–Rhys factor is 17. That makes the band 0.99 eV wide at half its height in the cold, and 1.01 eV at 300 K. The two states' parabolas cross 0.50 eV up, which is the classical barrier to capture without light. Any error in HSE06's gap passes into these energies. Stiff modes rule the phonons' mean energy, and far softer ones the atoms' motion, so that Huang–Rhys factor can't be trusted. The electron is taken from its band's edge, though by this method it first traps itself in this crystal, by 0.85 eV, which would lower the zero-phonon line by as much. In our tests in GaN, this method's emission peaks were 0.15 to 0.9 eV too low.", "It didn't settle on every site, so a lower one may have been missed.", "With the Fermi level less than 0.91 eV below the conduction-band bottom its energy is below zero, so it would form until it had pushed the Fermi level back. No growth is in equilibrium with so unstable a crystal. Its own atoms' chemical potentials are on average 0.14 eV higher than those that are used, and one element's may be many times that, which would shift the formation energies, but not the levels.", "Only the nearest neighbours are listed, so longer bonds may be left out. HSE06 often makes so wide a gap too narrow, by a few tenths of an eV or, in the widest, by over 2 eV, so levels may lie further from one edge or both than is given, and one just inside the true gap may be missed. The edges' error also passes into the formation energies of charged states, and of those with a shallow or localised carrier.", "The remaining notes are on the crystal's structure and ground state.", "Its volume ends 6% smaller than in the measured structure from which it began. The calculation leaves out thermal and zero-point expansion."], "on_the_method": {"known_error": "This sort of defect wasn't checked systematically, but donors' levels deeper than 0.1 eV were 0.4 eV from measured ones on average, and anion vacancies' 0.6 eV; formation energies were 0.5 eV off for Schottky and Frenkel pairs, nearly all in halides, and a like calculation of neutral oxygen vacancies was 0.8 eV off."}}, "run_times": {"this_property": ["Our DFT code, r²SCAN single point, 2 runs (54 atoms): 8 s (36 k-points) and 15 s (96 k-points) on 16 vCPUs (AMD EPYC).", "Our DFT code, r²SCAN single point with band energies, 3 runs (54 atoms): from 6 s (48 k-points, bands at 4 k-points) to 36 s (36 k-points, bands at 45 k-points) on 16 vCPUs, summing to 63 s.", "Our DFT code, HSE06 single point with band energies (54 atoms, 12 k-points, bands at 2 k-points): 1.9 min on 16 vCPUs (AMD EPYC).", "Our DFT code, r²SCAN DFPT Γ-point phonons, permittivity and Born charges with their ground state (54 atoms, 36 k-points, further k-points of its own for the field's response): 83 s on 16 vCPUs (AMD EPYC).", "pydefect, finite-size charge corrections, 9 runs: 2 to 4 s each on 4 vCPUs (AMD EPYC), summing to 25 s.", "Its runs, timed or not, include those on the perfect crystal, and any on an element, but not those behind its hull of competing phases."]}}